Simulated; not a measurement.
{"formula": "Ta12NbO33", "space_group": "C2", "property": "surface energy and work function", "of": {"face": "(1 1 0)", "terminations": ["O, with half a plane of O at 0.52 Å and O at 0.62 Å beneath it as cut", "half a plane of O, with 2 O at 0.31 Å and Ta at 0.62 Å beneath it as cut"]}, "method": {"name": "r²SCAN on a slab", "program": "dft", "known_error": "In our r²SCAN tests on four faces of Fe and Ni, work functions were 0.25 to 1.0 eV too low, and Fe's mean surface energy matched measurement; other magnets' are untested."}, "notes": ["The slab was started in the crystal's magnetic order, and no other was tried at the face.", "The surface stress is rough: in our test on one face of a metal, it went from 0.8 to 1.9 N/m with the mesh and the thickness.", "The cut isn't flat, but goes round some atoms.", "The cut breaks 7.7 Ta–O (1.92 to 2.02 Å) bonds per nm², for the two new faces together.", "The slab's two sides differ, so its energy and stress are their means, and any pair of numbers is in the order of the terminations.", "The slab is bare and stoichiometric. A learned potential (PET-OMat) chose its cut and starting positions, from which r²SCAN relaxed it, with its middle held. A reconstruction may have been missed, and no other thickness was tried.", "The values leave out spin–orbit coupling.", "The remaining notes are on the crystal's structure and ground state.", "Without a U, r²SCAN can turn an insulating oxide or halide with moments into a metal.", "r²SCAN can give a metal moments that are too large, or that the real one lacks, and can choose the wrong order."], "caution": "Some of these results are doubtful; see the notes after them.", "values": {"mean_surface_energy_J_per_m2": 0.93, "work_function_eV": [7.18, 7.14], "mean_tensile_surface_stress_averaged_over_directions_N_per_m": 3.1, "outer_atoms_move_out_from_slab_middle_A": [{"O": 0.04}, {"O": 0.52}]}, "structure": {"cell": {"a": 22.361, "b": 3.836, "c": 17.788, "beta": 123.51}, "sites": [["Ta", "4c", 0.0377, 0.0048, 0.2887], ["Ta", "4c", 0.0846, 1, 0.6229], ["Ta", "4c", 0.1287, 0.5086, 0.2269], ["Ta", "4c", 0.1302, 0.9904, 0.9553], ["Ta", "4c", 0.2046, 1.0023, 0.5312], ["Ta", "4c", 0.2489, 0.4944, 0.134], ["Nb", "2a", 0, 0.2505, 0], ["O", "2b", 0, -0.0005, 0.5], ["O", "4c", 0.0235, 1.0029, 0.6729], ["O", "4c", 0.036, 0.5078, 0.1038], ["O", "4c", 0.0478, -0.001, 0.8423], ["O", "4c", 0.0516, 0.5043, 0.2727], ["O", "4c", 0.075, 0.9915, 0.0142], ["O", "4c", 0.083, 0.5001, 0.621], ["O", "4c", 0.108, 0.0061, 0.234], ["O", "4c", 0.1235, 0.0033, 0.4061], ["O", "4c", 0.1485, 1.0012, 0.5772], ["O", "4c", 0.151, 0.4931, 0.9913], ["O", "4c", 0.1723, 0.9967, 0.7493], ["O", "4c", 0.1821, 0.4998, 0.1771], ["O", "4c", 0.1957, 0.9954, 0.9185], ["O", "4c", 0.2061, 0.5041, 0.3491], ["O", "4c", 0.2221, 0.5027, 0.5198], ["O", "4c", 0.2254, 0.9948, 0.1025]], "relaxed_in": "r²SCAN", "starting_structure": "a guess, made by putting other elements into another crystal's structure, and relaxing or resizing it with learned potentials", "slab": {"atoms": 138, "thickness_A": 11.3, "surface_cell": {"a": 11.34, "b": 15.02, "gamma": 96.4}}}, "ground_state": {"method": "r²SCAN", "program": "dft", "energy_above_hull_meV_per_atom": 25, "magnetic_order": "ferromagnetic", "kind_of_order_is_decided_in_this_method": false}, "notes_on_the_results": {"notes": ["Relaxing moves O atoms by up to 1.0 Å, so the values are of a face that has rearranged, and may no longer end as it was cut.", "Another cut of this face gives 0.93 J/m², as the mean of its two sides.", "The remaining notes are on the crystal's structure and ground state.", "The magnetic order is undecided, since the lowest states are too close to rank with confidence.", "The ground state's Fermi level lies about 0.4 eV below a gap of about 2.8 eV, with 1 hole between them for every 46 atoms. A functional without exact exchange, or a high symmetry, can spread out a carrier that the real crystal traps."]}, "run_times": {"this_property": ["The learned potential PET-OMat, first guess at the structure, which DFT may not use (46 atoms): 20 s on 4 vCPUs (AMD EPYC).", "The learned potential PET-OMat, screening and relaxations of candidate slabs, 4 runs: from 6.2 min (at most 96 atoms, 1 face) to 10 min (at most 175 atoms, 7 faces) on 16 vCPUs (AMD EPYC), summing to 30 min.", "r²SCAN relaxation in a fixed cell, 2 runs (138 atoms, 12 k-points, spin-polarised, cell with vacuum): 17 min (13 steps) and 17 min (12 steps) on 32 vCPUs (AMD EPYC).", "r²SCAN relaxation in a fixed cell, 2 runs (46 atoms, spin-polarised, cell with vacuum): 7.6 min (40 k-points, 9 steps) and 7.7 min (30 k-points, 11 steps) on 16 vCPUs (AMD EPYC).", "r²SCAN single point, 7 runs (spin-polarised): from 7.4 min (46 atoms, 75 k-points, cell with vacuum) to 23 min (138 atoms, 20 k-points, cell with vacuum) on 16 vCPUs (AMD EPYC), summing to 85 min.", "r²SCAN single point with band energies (46 atoms, 60 k-points, bands at 26 k-points, spin-polarised, cell with vacuum): 10 min on 16 vCPUs (AMD EPYC).", "Together these used 56 vCPU-hours.", "These runs were for 4 cuts of its faces together."]}}